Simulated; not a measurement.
{"formula": "Cu2Mg11O13", "space_group": "C2/m", "property": "lattice thermal conductivity", "of": {"temperature_K": 300}, "method": {"name": "the phonons' Boltzmann equation with three-phonon, four-phonon and isotope scattering but none by spins, and wave-like tunnelling between branches, on forces from r²SCAN", "program": "The DFT code, phono3py 4.13 and FourPhonon 1.3, with our own scripts for the force constants", "known_error": "In our test of r²SCAN near 300 K on 44 crystals that are bonded in three dimensions, it lay typically 13% above single crystals' measured values and 50% above polycrystals', and one in ten was off by a factor of 2. None of those was a metal or a magnet, or held hydrogen."}, "notes": ["The conductivity is a mean over directions, for the perfect lattice as it is at 0 K, whether or not that survives to this temperature.", "The force constants were fitted to the forces in 18 randomly displaced supercells, with Born charges found by perturbation theory with PBEsol+U, on the crystal as relaxed in that, with a U of 7 eV on Cu.", "The strongest bonds set the cubic forces' share, which says little of a loosely held atom.", "The carriers' medians are weighted by the heat that each mode carries, and that of the free path needn't be the product of the other two. These medians follow whichever modes still carry the heat, so more scattering can raise them.", "Branches are counted from the lowest at each wavevector.", "The phonons' mesh has 210 wavevectors, and a listed mode's share of the heat is that of all its equivalent wavevectors together. The modes nearest Γ also stand for the longer waves that the mesh misses, so their shares, and those of the lowest frequencies, depend on the mesh.", "Tunnelling between branches is in the conductivity, and is left out of the shares of the heat and of the medians.", "The crystal is taken as perfectly ordered, and any mixing of its elements on one kind of site, as in a solid solution, would usually lower the conductivity, and greatly if their masses differ widely.", "An element's sites are numbered in the order in which the structure lists them.", "The heat capacity and the diffusivity too are the vibrations' alone.", "Wavevectors q are in the reciprocal axes of the conventional cell.", "The remaining notes are on the crystal's structure and ground state.", "r²SCAN can choose the wrong magnetic order, or give one to a crystal that really has none."], "caution": "Some of these results are doubtful; see the notes after them.", "structure": {"cell": {"a": 38.923, "b": 4.165, "c": 3.002, "beta": 91.58}, "sites": [["Cu", "4i", 0.1537, 0, 0.1348], ["Mg", "2a", 0, 0, 0], ["Mg", "4i", 0.0764, 0, 0.0252], ["Mg", "4i", 0.231, 0, 0.2443], ["Mg", "4i", 0.3076, 0, 0.3008], ["Mg", "4i", 0.385, 0, 0.4298], ["Mg", "4i", 0.4617, 0, 0.4871], ["O", "2b", 0, 0.5, 0], ["O", "4i", 0.0382, 0, 0.5135], ["O", "4i", 0.1137, 0, 0.5236], ["O", "4i", 0.1937, 0, 0.7457], ["O", "4i", 0.2692, 0, 0.7585], ["O", "4i", 0.3463, 0, 0.8651], ["O", "4i", 0.4234, 0, 0.9716]], "relaxed_in": "r²SCAN", "starting_structure": "a calculated one from the Materials Project"}, "values": {"conductivity_W_per_m_K": 15, "conductivity_by_axis_W_per_m_K": null, "principal_conductivities_W_per_m_K": null, "isotopically_pure_conductivity_W_per_m_K": 16, "conductivity_in_100_nm_grains_W_per_m_K": 9.5, "frequency_below_which_heat_is_carried_in_100_nm_grains_cm-1": {"50%": 175, "90%": 378}, "percent_of_heat_by_the_lowest_three_branches_in_100_nm_grains": 28, "lattice_thermal_diffusivity_mm2_per_s": 4.6, "isochoric_heat_capacity_MJ_per_m3_K": 3.34, "heat_carriers": {"median_free_path_nm": 44, "median_speed_km_per_s": 4.5, "median_lifetime_ps": 10, "percent_of_heat_capacity_that_carries_half_the_heat": 0.66}, "frequency_below_which_heat_is_carried_cm-1": {"50%": 110, "90%": 330}, "percent_of_heat_by_frequency_cm-1": {"0 to 50": 14, "50 to 100": 33, "100 to 150": 15, "150 to 200": 9, "200 to 250": 10, "250 to 300": 5, "300 to 350": 6, "350 to 400": 3, "over 400": 5}, "percent_of_heat_by_branch": {"1": 7, "2": 32, "3": 7, "4": 5, "5": 8, "6": 2, "7 to 78": 39}, "modes_that_carry_the_most_heat": [{"branch": 2, "at": "q = (1/3, 0, 0)", "equivalent_wavevectors": 2, "frequency_cm-1": 17, "speed_km_per_s": 5.9, "lifetime_ps": 1000, "percent_of_heat": 7.3}, {"branch": 2, "at": "q = (2/3, 0, 0)", "equivalent_wavevectors": 2, "frequency_cm-1": 33, "speed_km_per_s": 5.8, "lifetime_ps": 410, "percent_of_heat": 4.8}, {"branch": 2, "at": "q = (0, 1/5, 0)", "equivalent_wavevectors": 2, "frequency_cm-1": 94, "speed_km_per_s": 5.4, "lifetime_ps": 41, "percent_of_heat": 3.9}, {"branch": 5, "at": "q = (2/3, 0, 0)", "equivalent_wavevectors": 2, "frequency_cm-1": 66, "speed_km_per_s": 5.8, "lifetime_ps": 79, "percent_of_heat": 3.4}, {"branch": 2, "at": "q = (0, 0, 1/7)", "equivalent_wavevectors": 2, "frequency_cm-1": 88, "speed_km_per_s": 5.1, "lifetime_ps": 37, "percent_of_heat": 3.0}, {"branch": 2, "at": "q = (1/3, 0, −1/7)", "equivalent_wavevectors": 2, "frequency_cm-1": 90, "speed_km_per_s": 5.0, "lifetime_ps": 35, "percent_of_heat": 2.8}, {"branch": 2, "at": "q = (1/3, 0, 1/7)", "equivalent_wavevectors": 2, "frequency_cm-1": 88, "speed_km_per_s": 5.0, "lifetime_ps": 35, "percent_of_heat": 2.5}, {"branch": 2, "at": "q = (1/3, 1/5, 0)", "equivalent_wavevectors": 4, "frequency_cm-1": 94, "speed_km_per_s": 5.5, "lifetime_ps": 15, "percent_of_heat": 2.5}], "heat_capacity_weighted_anharmonic_linewidth_percent_of_frequency": 1.2, "cubic_forces_at_classical_thermal_displacements_percent_of_harmonic": 13, "four_phonon_percent_of_heat_carrying_phonons_scattering": 9, "tunnelling_percent_of_conductivity": 7}, "ground_state": {"method": "r²SCAN", "program": "dft", "energy_above_hull_meV_per_atom": 29, "magnetic_order": "antiferromagnetic"}, "notes_on_the_results": {"notes": ["The direction of the lowest principal value lies 15° from the normal to b and c.", "The values by direction aren't settled, since the mesh of phonons is too coarse for them.", "The forces are those of the antiferromagnetic state that was calculated, at 0 K. Its spins then have less symmetry than the crystal, so the fit averages the force constants over their domains, and misses the harmonic forces by 1.0%. Heat that the spins carry is left out, and so is their scattering of phonons. That scattering would lower the lattice's part, above all where the spins are disordered. In our test at 300 K, MnF₂, MnO and MnTe, and NiO and Fe₂O₃ with a U, came out at 0.7 to 1.4 times their measured conductivities, but Cr₂O₃ at 3.4 times.", "The conductivity would be 12% higher without four-phonon scattering, and 1% lower in the relaxation-time approximation.", "Our own correction for the longest sound waves, which phono3py's mesh samples poorly, has taken 29% off the conductivity.", "The grains' walls are taken to scatter every phonon. The conductivity in grains includes 1.1 W/(m K) of tunnelling, which was calculated again with the walls' scattering added to the modes' widths.", "Tunnelling isn't calculated again for the mean values without four-phonon scattering and with one isotope of each element, but is held at 1.1 W/(m K).", "By the fitted force constants, the lowest optical mode at Γ is 76 cm⁻¹, moving the atoms mostly along c, with 46% of its kinetic energy on Cu, 29% on Mg (12% on Mg5) and 25% on O; and the lowest mode of the waves that double the cell, at the zone-boundary point q = (1, 0, 0), is 39 cm⁻¹, moving the atoms mostly along c, with 49% of its kinetic energy on Mg (15% on Mg6 and 13% on Mg2), 35% on O and 16% on Cu. Under 40 cm⁻¹ the fit can be off by tens of cm⁻¹, and can hide a weak instability. A mode can be low because its atoms are heavy, so these shares needn't show which atom is held most loosely.", "A separate calculation of its harmonic spectrum, by frozen waves, found no imaginary mode at its own wavevectors.", "The remaining notes are on the crystal's structure and ground state.", "The crystal's relaxation began in space group Immm with 26 atoms in the primitive cell, and didn't keep that symmetry.", "Against the structure on which the magnetic orders were first compared, the lowest one's relaxation strains the crystal by up to 3.4% and shifts atoms by up to 0.27 Å.", "Without a U, the gap in r²SCAN of a compound with moments on an open d shell can be several times too narrow."]}, "run_times": {"this_property": ["Drawing of randomly displaced supercells: 12 s on 4 vCPUs (AMD EPYC).", "r²SCAN single point, 20 runs (spin-polarised): from 1.9 min (312 atoms, 2 k-points) to 7.1 min (312 atoms, 12 k-points) on 16 vCPUs (AMD EPYC), summing to 83 min.", "r²SCAN single point, 2 runs (520 atoms, 2×2×2 k-mesh, spin-polarised): 7.1 to 14 min each on 32 vCPUs.", "PBEsol+U single point, 3 runs (104 atoms, spin-polarised): from 33 s (12 k-points) to 2.2 min (40 k-points) on 16 vCPUs, summing to 3.9 min.", "PBEsol+U search for the lowest filling of the orbitals (104 atoms, 4 k-points, spin-polarised, light settings): 1.8 min on 16 vCPUs (AMD EPYC).", "PBEsol+U relaxation (104 atoms, 12 k-points, spin-polarised, 6 steps): 62 s on 16 vCPUs (AMD EPYC).", "PBEsol+U single point with band energies, 2 runs (104 atoms, 40 k-points, spin-polarised): 3.4 min (bands at 38 k-points) and 4.0 min (bands at 60 k-points) on 16 vCPUs (AMD EPYC).", "PBEsol+U DFPT permittivity and Born charges with their ground state (104 atoms, 24 k-points, further k-points of its own for the field's response, spin-polarised): 23 min on 16 vCPUs (AMD EPYC).", "phono3py and FourPhonon, phonon Boltzmann transport with three-phonon scattering and randomly sampled four-phonon processes, after a fit of force constants to given forces (26 atoms, 210 three-phonon q-points): 9.1 min on 16 vCPUs (Intel Xeon).", "Together these used 46 vCPU-hours."]}}